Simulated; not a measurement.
{"property": "migration barrier of a dopant or an impurity", "host": "WSe2", "host_structure": "bulk 2H", "guest": "H", "defect": "interstitial H", "charge": 1, "unpaired_electrons": 0, "choice_of_charge": "A rough first look in r²SCAN tried the charges +1 and −1. This one was taken as the lowest of those over part of the gap. It needn't be the stable one at a given Fermi level.", "definition": "The highest point of the lowest path that was found on which the guest can travel without end in at least one direction, counted from the defect's lowest form (a form is a relaxed local minimum), at a fixed charge and spin. As for diffusion in equilibrium, the path needn't pass through that form, though a guest that starts there has to get out of it first. The guest may take a host atom's site while that atom stays beside it (within 3.3 Å for the lowest form, unless the path has a lower one, and about 4.7 Å on the way, or 0.3 Å more in the larger cell). It leaves out the energy to form the defect, and any trapping at others.", "method": "Plane-wave PAW DFT in our DFT code, on the host's measured lattice (Schutte et al., 1987, doi:10.1016/0022-4596(87)90057-0), with the supercell fixed and all atoms free, but for one far atom in each layer, whose two coordinates along the layer were fixed to keep the layers in register. Forms were relaxed from many starts and joined by climbing-image elastic bands, in r²SCAN at 420 eV, in 72 sites with one mean-value k-point. The search then went on from its low forms and hops in 192 sites with one mean-value k-point. In all it took 79 relaxations and 43 bands in r²SCAN. r²SCAN's barrier is from single points on the deciding structures, at 520 eV with 2×2×2 k-points. HSE06's adds to each of those the change from r²SCAN to HSE06 in the 72-site cell, where both relaxed the forms and the bands. HSE06 had no search of its own. The barrier has no spin polarisation. Single points at 420 eV, with the searches' k-points, then tested the lowest form and the highest saddle against r²SCAN's triplet and, if that lay under 2.5 eV above, against a start with opposite spins. Warnings about magnetism can come from those. A charged cell has a uniform background, and no correction, which would nearly cancel in a barrier. There is no zero-point, thermal, spin–orbit or added dispersion term.", "known_errors": "Against measured barriers of interstitials, r²SCAN missed 13 in covalent semiconductors, mostly silicon, by 0.11 eV on average (at worst 0.75 too low); 5 of H, Li and He in TiO₂, SnO₂ and In₂O₃ by 0.42 eV on average (at worst 1.15 too low); and 10 loosely measured ones, most in nitrides, by 0.43 eV on average (at worst 1.15 too low). HSE06 did about as well. None was of a halogen or in HfO₂, ZrO₂ or Al₂O₃, and a measured barrier can include trapping or be along a harder direction. The search can miss a lower form or path. A second one, with other random starts and twice the effort, moved 3 of 97 barriers by over 0.1 eV. VASP, on the same structures, came within 0.02 eV of 18 r²SCAN barriers of closed-shell defects in hosts with a gap, on average, and 0.11 at worst.", "migration_barrier_eV": {"r2SCAN": 1.03, "HSE06": 1.05}, "r2SCAN_barrier_is_for_travel": "within the (0 0 1) plane", "directions": {"about": "These are r²SCAN's as relaxed, and those by extent count from form A. Directions and planes are in the conventional cell, and stand for their equivalents, which together may span more dimensions than one path does. All but the lowest had a lighter search, and so are upper bounds.", "r2SCAN_barriers_by_extent_of_travel_eV": {"within the (0 0 1) plane": 1.03, "in all three dimensions": 1.36}}, "path": {"about": "Structures and energies here are r²SCAN's as relaxed, before the final single points, and energies count from form A. A letter stands for all of a form's copies by symmetry, and a hop may be taken either way. Up to five of the lowest forms are listed, with those on the path. Other atoms than those named may lie well off their sites.", "forms": {"A": {"r2SCAN_energy_eV": 0.0, "is": "H between the sites. Nearest to the guest are 3 W at 1.91 Å."}, "B": {"r2SCAN_energy_eV": 0.94, "is": "H between the sites. Nearest to the guest are 1 W at 1.76 Å and 3 Se at 1.89 to 2.10 Å."}, "C": {"r2SCAN_energy_eV": 0.97, "is": "H between the sites. Nearest to the guest are 1 Se at 1.49 Å."}}, "hops": [{"hop": 1, "between": ["C", "C"], "largest_moves": "H by 1.9 Å", "r2SCAN_energies_along_it_eV": [0.97, 0.99, 1.03, 0.99, 0.97], "is_the_highest": true}], "a_sequence_of_hops_that_repeats": [1], "at_the_highest_saddle": "Nearest to the guest are 2 Se at 1.78 Å.", "r2SCAN_top_of_the_lowest_path_found_that_passes_through_A_as_relaxed_eV": 1.36}, "r2SCAN_as_relaxed_by_sites_in_the_supercell_eV": {"72": 1.05, "192": 1.03, "72, for the larger cell's form and saddle": 1.05}, "structures": {"about": "The cells are the host's measured ones. The atoms are those within 4.5 Å of the guest, in Å from it, as r²SCAN relaxed them. The saddle needn't lie beside the lowest form.", "space_group": "P6_3/mmc (194)", "conventional_cell_ang": [[3.282, 0.0, 0.0], [-1.641, 2.842, 0.0], [0.0, 0.0, 12.96]], "supercell_ang": [[13.128, 0.0, 0.0], [-6.564, 11.369, 0.0], [0.0, 0.0, 25.92]], "lowest_form": ["H 0.00 0.00 0.00", "W 0.00 -1.91 0.00", "W 1.65 0.96 0.00", "W -1.66 0.95 0.00", "Se 1.66 -0.96 1.69", "Se 0.00 1.92 1.68", "Se 1.66 -0.96 -1.69", "Se 0.00 1.92 -1.69", "Se -1.67 -0.96 1.69", "Se -1.67 -0.96 -1.69", "W 3.29 -1.90 0.00", "W 0.00 3.80 0.00", "W -3.30 -1.90 0.00", "Se 3.28 1.90 1.68", "Se 0.00 -3.79 1.67", "Se 3.28 1.90 -1.68", "Se 0.00 -3.79 -1.67", "Se -3.29 1.90 1.67", "Se -3.29 1.90 -1.68"], "highest_saddle": ["H 0.00 0.00 0.00", "Se 0.00 0.88 1.54", "Se 0.00 -0.88 -1.54", "Se -1.65 -1.93 1.56", "Se 1.66 1.93 -1.57", "Se 1.66 -1.93 1.57", "Se -1.66 1.93 -1.57", "W 0.00 -1.00 3.23", "W 0.00 1.00 -3.23", "Se -3.31 0.92 1.55", "Se 3.31 -0.92 -1.55", "Se -3.31 -0.92 -1.55", "Se 3.31 0.92 1.55", "W -1.66 1.87 3.19", "W 1.66 -1.87 -3.19", "W -1.66 -1.87 -3.20", "W 1.66 1.87 3.20", "Se -1.65 3.78 1.55", "Se 1.65 -3.78 -1.55", "Se -1.65 -3.78 -1.55", "Se 1.65 3.78 1.55"]}, "warnings_in_any_run_including_those_set_aside": {"cutoff_below_recommended": "The cutoff of 420 eV is below the recommended 500 eV.", "neb_end_point": "The first end point has a residual force of 0.0568 eV/Å, so the barrier from this end point is underestimated.", "lost_moment": "An atom or the cell lost its initial magnetic moment."}, "run_times": ["a first look at one charge, with several r²SCAN relaxations side by side, in our DFT code (73 atoms): 206 s on 16 vCPUs (AMD EPYC).", "a stretch of the search, which is many r²SCAN relaxations and elastic bands, in our DFT code (73 atoms): 5,562 s on 16 vCPUs (AMD EPYC).", "r²SCAN single point, in our DFT code, 2 runs (73 atoms): 37 to 91 s each on 16 vCPUs (AMD EPYC, Intel Xeon).", "a stretch of the search, which is many r²SCAN relaxations and elastic bands, in our DFT code (193 atoms): 3,063 s on 32 vCPUs (AMD EPYC).", "r²SCAN single point, at the higher cutoff and on the finer mesh, in our DFT code, 2 runs (193 atoms): 532 to 547 s each on 16 vCPUs (AMD EPYC).", "relaxations in r²SCAN and then in HSE06, in our DFT code (73 atoms): 139 s on 16 vCPUs (AMD EPYC).", "elastic bands in r²SCAN and then in HSE06, with their ends' relaxations, in our DFT code (73 atoms): 745 s on 16 vCPUs (AMD EPYC).", "HSE06 single point, in our DFT code (73 atoms): 123 s on 16 vCPUs (AMD EPYC).", "r²SCAN single points that test a closed shell against spin-polarised states, in our DFT code (193 atoms): 616 s on 32 vCPUs (AMD EPYC).", "r²SCAN and HSE06 single points that test a closed shell against spin-polarised states, in our DFT code, 2 runs (73 atoms): 756 to 777 s each on 16 vCPUs (AMD EPYC)."]}